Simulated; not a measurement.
{"formula": "Pt", "space_group": "Fm-3m", "property": "sound speeds, the Debye temperature, and rough estimates of the thermal conductivity", "method": {"name": "Christoffel's equation for sound, starting from the crystal as relaxed in LDA", "program": "dft", "run_in": "LDA", "by_quantity": ["Debye temperature, longitudinal speed of sound, transverse speed of sound: LDA, from the elastic constants"], "in_general": "The elastic constants, from strained cells in the ground state's own method, give the speeds and the Debye temperature. Cahill's model gives the conductivity of a glass, and Slack's formula a rough one for the crystal, with no scattering calculated and the anharmonicity guessed from Poisson's ratio. In our test on 51 measured crystals, with r²SCAN's elastic constants, Slack's was typically off by a factor of 2.6, either way. The ground state's own program gives the stresses. Our own scripts fit the elastic constants to them, and apply the published formulas."}, "values": {"longitudinal_sound_speed_of_a_polycrystal_in_km/s": 4.25, "shear_sound_speed_of_a_polycrystal_in_km/s": 1.74, "Debye_mean_of_the_sound_speeds_in_km/s": 1.97, "highest_sound_speed_in_any_direction_in_km/s": 4.32, "lowest_sound_speed_in_any_direction_in_km/s": 1.57, "acoustic_impedance_of_a_polycrystal_in_MRayl": 93.3, "Debye_temperature_from_the_elastic_constants_in_K": 239, "least_lattice_thermal_conductivity_at_300_K_by_Cahill's_model_in_W/(m_K)": 0.66, "lattice_thermal_conductivity_at_300_K_by_Slack's_formula_in_W/(m_K)": null}, "structure": {"cell": {"a": 3.894}, "sites": [["Pt", "4a", 0, 0, 0]], "relaxed_in": "LDA", "starting_structure": "a measured one from the Crystallography Open Database"}, "notes_on_the_results": {"notes": ["Sound, from the elastic constants by the DFT code's LDA: in a polycrystal 4.25 km/s lengthwise and 1.74 in shear, from a bulk modulus of 308 GPa, a shear modulus of 66.6 GPa and a density of 21.95 g/cm³. Its acoustic impedance is 93.3 MRayl.", "The three waves' speeds in km/s are 4.16, 1.87 and 1.87 along a. Over all directions they range from 1.57 to 4.32.", "Debye temperature: 239 K, from a mean speed of 1.97 km/s, which is over the single crystal's directions and weights the slowest waves most.", "Cahill's model gives 0.66 W/(m K) at 300 K for the conductivity that its lattice would have as a glass, which is roughly the least that it could have.", "In LDA it is a metal, whose electrons carry and scatter heat, so Slack's estimate is left out."]}, "run_times": {"this_calculation": ["LDA relaxation in a fixed cell for the elastic constants, 2 runs (1 atom, 30×30×30 k-mesh, 1 step): 7 to 9 s each on 4 vCPUs (AMD EPYC)."]}}